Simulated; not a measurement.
{"formula": "Sr3ZnCoO6", "space_group": "C2/c", "property": "vacancy", "of": {"defect": "Sr vacancy", "site": ["Sr", "4e", 0, 0.1143, 0.25], "charge": 0}, "method": {"name": "r²SCAN+U (U = 2.3 eV on Co) supercell, relaxed in a fixed cell", "program": "dft", "known_error": ""}, "notes": ["It is in an antiferromagnetic supercell of 88 atoms that repeats every 10.8 Å.", "In the compound the chemical potential of Sr is at most its element's, and wherever it is lower, the vacancy costs less by as much.", "Only the neutral defect was calculated, though in a crystal with a gap a charged one may cost less.", "An element's sites are numbered in the order in which the structure lists them.", "The remaining notes are on the crystal's structure and ground state.", "The crystal's structure is within 0.1 Å of space group R-3c.", "In our tests on oxides, the gap in r²SCAN with a U missed measured ones by 0.5 eV on average, and was about as often too wide as too narrow.", "r²SCAN+U can choose the wrong magnetic order, or give one to a crystal that really has none.", "With a U, an order of the d orbitals can distort a crystal far more than it really does."], "caution": "Some of these results are doubtful; see the notes after them.", "values": {"formation_energy_with_its_atom_put_in_its_element_eV": 8.58, "element_as": "fcc Sr (space group Fm-3m, ferromagnetic in r²SCAN, unlike the real metal; the moments lower that metal by about 8 meV per Sr atom)", "change_of_net_moment_muB": null}, "structure": {"cell": {"a": 9.02, "b": 9.495, "c": 6.632, "beta": 93.65}, "sites": [["Sr", "4e", 0, 0.1143, 0.25], ["Sr", "8f", 0.1827, 0.4318, 0.3858], ["Zn", "4e", 0, 0.7476, 0.25], ["Co", "4c", 0.25, 0.25, 0], ["O", "8f", 0.0702, 0.3441, 0.0441], ["O", "8f", 0.1321, 0.0929, 0.9143], ["O", "8f", 0.2231, 0.3151, 0.7237]], "relaxed_in": "r²SCAN+U (U = 2.3 eV on Co)", "starting_structure": "a measured one from the Crystallography Open Database"}, "ground_state": {"method": "r²SCAN+U", "program": "dft", "energy_above_hull_meV_per_atom": 0, "magnetic_order": "antiferromagnetic", "kind_of_order_is_decided_in_this_method": false}, "notes_on_the_results": {"notes": ["Those differ slightly, which adds to the error of any difference between the runs, and can by itself fail a check.", "Of the sites that DFT relaxed, the cheapest is Sr1.", "Relaxing moves the nearest atoms: 8 O by 0.10 Å outwards on average.", "It has a net moment of 1.76 μB. This cell's electrons don't divide between the spins in whole numbers, as a lone defect's would, so its moment is unsure. The crystal's gap in r²SCAN+U is 1.66 eV, and the vacancy leaves 2.0 empty states in it, about 0.7 eV above the valence band, and 1.0 empty states in it, about 1.3 eV above the valence band, and 1.0 holes in the valence band or near it. Further empty levels lie down to about 0.1 eV under the conduction band.", "If Sr's charge in the crystal is +2, as was assumed, its vacancy leaves two holes. A U can hold them on single atoms, so relaxations were started with them on chosen atoms, and with none chosen. In the lowest, they go partly to 1 Co at 3.2 Å from the empty site. The moment within that atom's sphere is 1.6 μB, against 1.0 in the crystal. Of the four starts, one ended in that state. The start on 2 Co at 3.2 Å ended with them on 2 Co at 3.2 Å, 0.33 eV higher, and with a net moment of 0.0 μB in the cell against the lowest's 1.5. The start on 2 Co at 4.4 Å ended with them partly on 1 Co at 4.4 Å, 0.08 eV higher, and with a net moment of 0.1 μB in the cell against the lowest's 1.5. The start with none chosen ended with them on no single atom with a U, 0.04 eV higher, and with a net moment of 0.0 μB in the cell against the lowest's 1.5. No start put a lone hole on a single anion. Other placements may be lower.", "A learned potential (PET-OMat) gave DFT its first guesses, and found no other low minimum by pushing the atoms around this vacancy. Two further starting structures for DFT, on one of the sites, had a new bond between two of the vacancy's anions. Those gave no clearly lower form. Also relaxed: Sr2, 0.03 eV higher (its largest move is O's 0.20 Å); Sr1 from a starting structure with bonded anions, 0.42 eV higher (its largest move is O's 1.06 Å and its shortest new contact is O–O at 1.43 Å); Sr1 from a starting structure with bonded anions, 0.49 eV higher, or less, since a start of its electrons didn't finish (its largest move is O's 0.93 Å and its shortest new contact is O–O at 1.45 Å).", "The remaining notes are on the crystal's structure and ground state.", "The crystal's relaxation began in space group R-3c with 22 atoms in the primitive cell, and didn't keep that symmetry.", "The magnetic order is undecided, since the lowest states are too close to rank with confidence."]}, "run_times": {"this_property": ["The learned potential PET-OMat, relaxations of a supercell with a vacancy (87 atoms, 2 defect positions): 73 s on 16 vCPUs (Intel Xeon).", "r²SCAN+U relaxation in a fixed cell, 10 runs (4 k-points, spin-polarised): from 77 s (88 atoms, 5 steps) to 6.6 min (87 atoms, 16 steps) on 16 vCPUs (AMD EPYC), summing to 39 min.", "r²SCAN+U single point (22 atoms, 16 k-points, spin-polarised): 17 s on 4 vCPUs (AMD EPYC).", "r²SCAN+U single point, 3 runs (spin-polarised): from 17 s (22 atoms, 64 k-points) to 2.3 min (87 atoms, 16 k-points) on 16 vCPUs (AMD EPYC), summing to 4.7 min.", "r²SCAN+U relaxation in a fixed cell, with its SCF unconverged, 4 runs (87 atoms, 4 k-points, spin-polarised): from 7.0 min to 23 min (3 steps) on 16 vCPUs (AMD EPYC), summing to 56 min.", "r²SCAN+U relaxation in a fixed cell, 3 runs (87 atoms, 4 k-points, spin-polarised): from 49 min (10 steps) to 95 min (17 steps) on 32 vCPUs (AMD EPYC), summing to 3.3 h.", "Together these used 133 vCPU-hours.", "Its runs, timed or not, include those on the perfect crystal, but not any shared ones behind its element's energy."]}}